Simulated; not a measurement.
{"formula": "CePmO2Te", "space_group": "I4mm", "property": "effective masses", "method": {"name": "r²SCAN without spin–orbit coupling or phonons, as the bare bands' conductivity masses, averaged over each edge's carriers at 300 K", "program": "Our DFT code and BoltzTraP2 26.3.1", "known_error": "We have no test on magnets or on bands as narrow as its holes', whose masses depend strongly on the functional, and whose real carriers often hop as small polarons."}, "notes": ["A carrier's mass is the harmonic mean over directions.", "The distance to the next band is the least at one k-point, among the states within 0.1 eV of the edge.", "The masses are averaged over magnetic domains.", "A density-of-states mass is that of one band with both spins which would hold as many carriers.", "Spin–orbit coupling on its heavy atoms can change the masses markedly.", "Real 4f levels, which are left out, can lie within the gap, and then take the place of a band edge.", "The moments are held in their order, which a real crystal may have lost at 300 K. Another order, even of nearly the same energy, can halve or double a heavy mass.", "Coordinates of k are in the reciprocal axes of the conventional cell.", "The remaining notes are on the crystal's structure and ground state.", "Pm is calculated as trivalent, with its 4f electrons held in the core, so their moment and levels are left out. Its PAW file is pslibrary's, regenerated with an added f projector that was set by agreement with VASP.", "r²SCAN leaves the 4f electron of trivalent Ce at the Fermi level, which can make an insulator a metal. A partly filled 4f shell has several states in r²SCAN, and a calculation can end in one that is up to 0.1 eV per atom above the lowest.", "Beside the open 4f shell of trivalent Ce, Eu or Yb, the gap in r²SCAN usually opens at the 4f levels, and was 4 to 8 times too narrow in our tests on five oxides.", "The ground state's values with spin–orbit coupling are our DFT code's without it, plus the changes that VASP finds in r²SCAN, since our DFT code can't add it with our PAW files that hold 4f electrons in the core.", "r²SCAN can choose the wrong magnetic order, or give one to a crystal that really has none."], "caution": "Some of these results are doubtful; see the notes after them.", "values": {"electron_mass_mₑ": 2.1, "electron_masses_by_direction_mₑ": {"in the ab plane": 1.6, "along c": 7.7}, "electron_density_of_states_mass_mₑ": 1.3, "effective_density_of_conduction_states_at_300_K_per_cm3": 3.7e+19, "conduction_bottom_at": "zone-boundary point k = (0, 0, 1)", "distance_to_the_next_conduction_band_of_its_spin_eV": 0.22, "distance_to_the_conduction_bottom_of_the_other_spin_eV": 0.36, "hole_mass_mₑ": 22, "hole_masses_by_direction_mₑ": {"in the ab plane": 25, "along c": 18}, "hole_density_of_states_mass_mₑ": 13, "effective_density_of_valence_states_at_300_K_per_cm3": 1.2e+21, "valence_top_at": "near k = (0.18, 0.02, 0.6)", "distance_to_the_next_valence_band_of_its_spin_eV": 1.24, "distance_to_the_valence_top_of_the_other_spin_eV": 1.32}, "structure": {"cell": {"a": 4.054, "c": 12.901}, "sites": [["Ce", "2a", 0, 0, 0], ["Pm", "2a", 0, 0, 0.3191], ["O", "4b", 0, 0.5, 0.4087], ["Te", "2a", 0, 0, 0.6623]], "relaxed_in": "r²SCAN", "starting_structure": "a calculated one from the Alexandria database"}, "ground_state": {"method": "r²SCAN", "program": "our DFT code", "energy_above_hull_meV_per_atom": 0, "magnetic_order_without_the_4f_moments_of_Pm": "ferromagnetic", "kind_of_order_is_decided_in_this_method": false}, "notes_on_the_results": {"notes": ["HSE06 puts the conduction bottom at zone-boundary point k = (0.5, 0.5, 0), so the electrons' masses may differ from these.", "HSE06 puts the valence top at Γ, so the holes' masses may differ from these.", "The gap of these bands, 0.59 eV, is well under HSE06's, 2.40, so their edges may be other states than the real ones, or have other shapes.", "The conduction band may be cerium's 4f, which r²SCAN misplaces.", "The remaining notes are on the crystal's structure and ground state.", "The magnetic order is undecided, since an order that lay near or below parallel spins in rougher runs has no final run on this structure.", "A distortion to a lower symmetry strains the crystal by up to 0.3% and shifts atoms by up to 0.03 Å, which is averaged out in the structure that is given.", "The ground state's band edges weren't searched for again with spin–orbit coupling, so its gap with that may be too wide."]}, "run_times": {"this_property": ["Our DFT code, r²SCAN single point with band energies, 5 runs (5 atoms, 405 k-points, spin-polarised): from 31 s to 58 s (both of those: bands at 320 k-points) on 16 vCPUs, summing to 3.5 min.", "Our DFT code, r²SCAN single point with band energies (5 atoms, 405 k-points, bands at 1 k-point, spin-polarised): 2.9 min on 4 vCPUs (Intel Xeon).", "BoltzTraP2, band interpolation and Boltzmann transport (5 atoms, 5 bands, 387 irreducible k-points): 12 s on 4 vCPUs (AMD EPYC).", "Together these used 69 vCPU-minutes."]}}